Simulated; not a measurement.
{"formula": "Y2Al3Si2", "space_group": "C2/m", "property": "phonon-limited electrical resistivity", "method": {"name": "Harmonic phonons and their coupling to the electrons by linear response in r²SCAN, without spin–orbit coupling, and then the Boltzmann equation, whose result our own script scales to the converged plasma energy", "program": "dft", "known_error": "In our tests it gave 0.35 to 1.6 times the measured resistivities of 37 compounds, and typically 0.85 times."}, "notes": ["The mesh of phonons stands for a supercell 11 Å wide. The electrons' smearing of 0.4 eV, with which the phonons were calculated, can hide a weak charge-density wave. For the sums over the Fermi surface, the phonons and their coupling were interpolated onto a much denser mesh.", "The resistivity that is given without an axis is the inverse of the conductivity's mean over directions, the mean free path is a mean too, and the plasma energy a root mean square.", "In our tests on 20 superconductors, λ in r²SCAN was typically 1.5 times the value inferred from experiment."], "caution": "Some of these results are doubtful; see the notes after them.", "structure": {"cell": {"a": 10.169, "b": 4.04, "c": 6.61, "beta": 101.09}, "sites": [["Y", "4i", 0.3797, 0, 0.6778], ["Al", "2a", 0, 0, 0], ["Al", "4i", 0.3066, 0, 0.1317], ["Si", "4i", 0.092, 0, 0.6414]], "relaxed_in": "r²SCAN", "starting_structure": "a measured one from the Crystallography Open Database"}, "values": {"resistivity_300K_microohm_cm": 15, "principal_resistivity_300K_microohm_cm": [13, 15, 20], "directions_of_principal_resistivity": ["at 33° to a", "along b", "at 22° to c"], "resistivity_rise_300K_percent_per_K": 0.39, "resistivity_77K_microohm_cm": 1.6, "resistivity_of_8nm_wire_along_best_of_three_axes_300K_microohm_cm": 39, "current_weighted_mean_free_path_300K_nm": 14, "drude_lifetime_300K_fs": 17, "electronic_thermal_conductivity_by_wiedemann_franz_300K_W_per_m_K": 48, "plasma_energy_eV": 4.3, "principal_plasma_energy_eV": [3.9, 4.4, 4.7], "directions_of_principal_plasma_energy": ["at 25° to c", "along b", "at 36° to a"], "root_mean_square_fermi_speed_1e6_m_per_s": 0.71, "states_of_both_spins_at_fermi_level_per_eV_per_atom": 0.27, "electron_phonon_coupling_lambda": 0.27, "transport_electron_phonon_coupling": 0.26, "phonon_energy_below_which_half_of_the_transport_coupling_lies_meV": 24, "phonon_energy_below_which_half_of_the_resistivity_at_77K_lies_meV": 18}, "ground_state": {"method": "r²SCAN", "program": "dft", "energy_above_hull_meV_per_atom": 0, "magnetic_order": "none"}, "notes_on_the_results": {"notes": ["In μΩ cm, the resistivity is 1207 times the transport coupling, λ_tr, over the square of the plasma energy in eV, times 0.91 for how fully 300 K excites the phonons, and times 0.99 for the rest: the current favours the states that scatter least, and the bands change within kT of the Fermi level. The rise with temperature and the value at 77 K are by Ziman's formula, which at 77 K lay 10 to 80% above the full Boltzmann equation in our tests.", "The wire is a square one along b, the best of three directions at right angles, whose walls scatter every electron diffusely. Wires in other directions may differ: in our two tests on cubic metals, they gave up to 7% more in NiAl, and about twice as much in ReO₃.", "The mean free path isn't scaled to the converged plasma energy, and its convergence with the mesh for the Fermi surface wasn't checked. With an eighth of the points on the mesh for the Fermi surface, the resistivity comes out within 1%, and the wire's differs by 4%. The full mesh's density of states is within 3% of the converged one. The phonons' own mesh wasn't refined. At q = (0, 0, 0.5), q = (0.5, 0.5, 0) and q = (1, 0, −0.5) in the reciprocal axes of the cell that is given, where a distortion would double the primitive cell, the phonons are merely interpolated, so an instability there could be missed."]}, "run_times": {"this_property": ["r²SCAN single point (7 atoms, 72 k-points): 7 s on 4 vCPUs (AMD EPYC).", "r²SCAN single point (7 atoms, 750 k-points): 8 s on 16 vCPUs (AMD EPYC).", "r²SCAN relaxation (7 atoms, 300 k-points, 2 steps): 8 s on 16 vCPUs (AMD EPYC).", "r²SCAN DFPT electron–phonon coupling with its ground state, Boltzmann resistivity and Eliashberg equations (7 atoms, 324 k-points, 12-point q-mesh, 6,144-point fine k- and q-mesh): 48 min on 60 vCPUs (Intel Xeon).", "Together these used 48 vCPU-hours."]}}